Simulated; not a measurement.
{"formula": "Zr6CuAg", "space_group": "I4/mmm", "property": "Bader charges", "method": {"name": "r²SCAN, with Bader's analysis of the density", "program": "our DFT code", "known_error": "In our tests on over 100 crystals, our DFT code's and VASP's mean charges of an element differed by 0.01 e in the median, and by about 0.3 e at most, in perchlorates, where our DFT code's match a calculation with all the electrons."}, "notes": ["Sites are numbered by element in the order of the structure's list, and are given only where an element's atoms differ by 0.05 e or more.", "A Bader charge is not an oxidation state: in a salt it's usually smaller, and in an alloy it also counts how the atoms share the space.", "Our own script averages the atoms' charges, and gives any maximum of the density on a bond between two like atoms of a non-metal or metalloid to those atoms.", "Electrons between the atoms, as in an electride, count as an atom's unless the density has a maximum there."], "structure": {"cell": {"a": 4.524, "c": 16.411}, "sites": [["Zr", "4e", 0, 0, 0.2502], ["Zr", "8g", 0, 0.5, 0.1148], ["Cu", "2a", 0, 0, 0], ["Ag", "2b", 0, 0, 0.5]], "relaxed_in": "r²SCAN", "starting_structure": "a calculated one from the Alexandria database"}, "values": {"mean_charges_e": {"Zr": 0.4, "Cu": -1.11, "Ag": -1.3}, "charges_of_unlike_sites_e": {"Zr1": 0.32, "Zr2": 0.44}, "mean_basin_volumes_Å3": {"Zr": 20.7, "Cu": 20.3, "Ag": 23.6}}, "ground_state": {"method": "r²SCAN", "program": "our DFT code", "energy_above_hull_meV_per_atom": 40, "magnetic_order": "none"}, "run_times": {"this_property": ["Our DFT code, r²SCAN single point with Bader charges (8 atoms, 512 k-points): 25 s on 4 vCPUs (AMD EPYC)."]}}